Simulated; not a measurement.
{"formula": "ZrCo4Ga3", "space_group": "R-3m", "property": "phonon-limited electrical resistivity", "method": {"name": "An attempt at harmonic phonons and their coupling to each spin's electrons by linear response in PBEsol, without spin–orbit coupling, and then at the Boltzmann equation with the spins held as they came out, whose result our own script scales to the converged plasma energies", "program": "dft"}, "notes": ["Magnons and disorder of the spins are left out. They add to the resistivity and mix the two spins' currents, the more so the nearer the ordering temperature is, which isn't calculated here.", "These numbers are for spins that are held in order, which can itself make directions differ. If the real crystal orders only below 300 K, or not at all, then at 300 K its current isn't polarised, and any disordered moments may scatter more than the phonons do.", "It's in PBEsol since we don't run r²SCAN's linear response on magnets.", "The remaining notes are on the crystal's structure and ground state.", "r²SCAN puts the magnetic metals Cr, Fe and Co too low in energy beside many of their compounds, so one that has been made can seem unstable, most of all where that element is among its competing phases.", "r²SCAN can give a metal moments that are too large, or that the real one lacks, and can choose the wrong order."], "caution": "Some of these results are doubtful; see the notes after them.", "values": {"resistivity_300K_microohm_cm": null}, "structure": {"cell": {"a": 4.169, "c": 20.473}, "sites": [["Zr", "3a", 0, 0, 0], ["Co", "6c", 0, 0, 0.1279], ["Co", "6c", 0, 0, 0.3804], ["Ga", "3b", 0, 0, 0.5], ["Ga", "6c", 0, 0, 0.2497]], "relaxed_in": "r²SCAN", "starting_structure": "a calculated one from the Alexandria database"}, "ground_state": {"method": "r²SCAN", "program": "dft", "energy_above_hull_meV_per_atom": 48, "magnetic_order": "antiferromagnetic"}, "notes_on_the_results": {"notes": ["No value is given. PBEsol loses or turns 69% of its moments, so the response would be of another state than the ground state's. Either state may be the real one.", "Its moments change by 26% with the smearing and k-points of the linear response, so they are too fragile for it. The run's numbers follow all the same. They may be far off.", "The DFT code relaxed the crystal again in PBEsol, starting from the ground state's magnetic order, where its volume is 3.2% smaller. The moments within its atoms' spheres are 69% below the ground state's. Linear response gave its harmonic phonons and their coupling to each spin's electrons, on a mesh that stands for a supercell 12 Å wide.", "With the spins held as they came out, the Boltzmann equation gives a perfect crystal 39.0 μΩ cm from phonons at 300 K, as the inverse of its mean conductivity. Its principal values are 29.8, 34.8 and 68.1. The mean free path, weighted by the current, is 5.42 nm.", "Carriers, in PBEsol: those of each spin have a plasma energy of 1.99 eV and 0.27 states per eV per atom, with λ = 0.27 and λ_tr = 0.27. λ_tr counts each collision by how much it turns the current.", "The two spins conduct alike along every direction, so the current isn't polarised.", "By Drude's formula, the resistivity is scaled from the plasma energies on the Fermi surface's mesh to the converged ones. On half as many points along each axis of that mesh, it differs by up to 3%. For a spin that carries much of the current, the density of states on the mesh for the Fermi surface is 5% above the converged one, so λ is probably about as much too high. The phonons' own mesh wasn't refined. The phonons were calculated directly at none of the wavevectors that would double the magnetic cell, so an instability there could be missed.", "The remaining notes are on the crystal's structure and ground state.", "In its magnetic order, a distortion strains the crystal by up to 2.5% and shifts atoms by up to 0.03 Å, which is averaged out in the structure that is given."], "on_the_method": {"known_error": "It leaves out magnons and disorder of the spins, and in our tests it gave 0.24 to 0.79 times the measured resistivities of seven magnets that are ordered at 300 K, and Fe's current a polarisation of 21%, against 77% measured in a film (arXiv:2412.20531). Those runs had passed the checks that this one failed."}}, "run_times": {"this_property": ["PBEsol single point (16 atoms, 48 k-points, spin-polarised): 22 s on 4 vCPUs (Intel Xeon).", "PBEsol single point (16 atoms, 420 k-points, spin-polarised): 43 s on 16 vCPUs (Intel Xeon).", "PBEsol relaxation (16 atoms, 210 k-points, spin-polarised, 6 steps): 41 s on 16 vCPUs (Intel Xeon).", "PBEsol DFPT electron–phonon coupling with its ground state and Boltzmann resistivity (16 atoms, 243 k-points, 9-point q-mesh, 4,608-point fine k- and q-mesh, spin-polarised): 5.8 h on 60 vCPUs (Intel Xeon).", "Together these used 347 vCPU-hours."]}}